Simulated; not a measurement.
{"formula": "RuRhCuGe", "space_group": "F-43m", "property": "band gap", "method": {"name": "HSE06, without phonons or spin–orbit coupling", "program": "dft", "known_error": "In our tests HSE06 closed several narrow gaps, of up to 0.3 eV, and an optical one of 0.75 eV. A zero can also be false where the real crystal has a lower symmetry."}, "structure": {"cell": {"a": 5.93}, "sites": [["Ru", "4a", 0, 0, 0], ["Rh", "4b", 0.5, 0.5, 0.5], ["Cu", "4c", 0.25, 0.25, 0.25], ["Ge", "4d", 0.75, 0.75, 0.75]], "relaxed_in": "r²SCAN", "starting_structure": "a calculated one from the Alexandria database"}, "values": {"band_gap_eV": 0.0}, "ground_state": {"method": "r²SCAN", "program": "dft", "energy_above_hull_meV_per_atom": 91, "band_gap_eV": 0.0, "magnetic_order": "none"}, "run_times": {"this_property": ["HSE06 single point with band energies (4 atoms, 7×7×7 k-mesh, bands at 3 k-points): 14 s on 16 vCPUs (AMD EPYC)."]}}